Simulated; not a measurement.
{"formula": "Ti2VAl", "space_group": "P4/mmm", "property": "orbital make-up of the electronic states", "method": {"name": "r²SCAN, with Löwdin's projections of the states", "program": "our DFT code", "known_error": "In our tests on 61 crystals, our DFT code and VASP agreed within 0.05 eV on a centre and 1 point on a share nine times in ten, but another choice of orbitals often changes a share by 10 to 60% of itself, and typically moves a centre by 0.1 eV, or by 0.3 for an early metal's d and 0.7 for a metal's p."}, "notes": ["Our DFT code projects the states on free atoms' orbitals, made orthogonal by Löwdin's method, and our own script averages over energy, so counts and shares are approximate.", "A shell's centre is the mean energy of the middle 80% of its filled states, over all its element's atoms, and its marks are the means around their 10% and 90% points. Its count includes its share of the bonds, so a formally empty shell has one too.", "Energies are from the Fermi level, and states are counted down to −17 eV. A shell may have gaps between its marks, so its centre is a mean and needn't be a level. Weight in a distant band can pull a mark far out, and the centre too.", "Densities of states are of both spins, and are converged to about 5%, except beside narrow peaks and in dips. Those at the Fermi level are averaged over about 0.1 eV, so beside a steep edge they take in its tail.", "The rest of the states lies in shells that aren't named, such as most elements' outer s, or in no orbital, as between the atoms. Most metals' empty p shells aren't projected on, so their neighbours' counts and shares take in part of that weight.", "The remaining notes are on the crystal's structure and ground state.", "A non-collinear magnetic order, of which none was calculated, may be lower.", "r²SCAN can give a metal moments that are too large, or that the real one lacks, and can choose the wrong order."], "caution": "The crystal's structure or ground state is in some doubt; see the notes after the results.", "structure": {"cell": {"a": 3.2, "c": 6.218}, "sites": [["Ti", "2g", 0, 0, 0.2415], ["V", "1c", 0.5, 0.5, 0], ["Al", "1d", 0.5, 0.5, 0.5]], "relaxed_in": "r²SCAN", "starting_structure": "a calculated one from the Alexandria database"}, "values": {"filled_shells": {"Ti 3d": {"electrons_per_atom": 3.0, "centre_eV": -1.59, "lower_mark_eV": -3.5, "upper_mark_eV": -0.3}, "V 3d": {"electrons_per_atom": 3.9, "centre_eV": -1.64, "lower_mark_eV": -2.7, "upper_mark_eV": -0.6}, "Al 3p": {"electrons_per_atom": 2.6, "centre_eV": -2.77, "lower_mark_eV": -5.8, "upper_mark_eV": -0.9}}, "states_at_the_fermi_level_per_eV_per_atom": 0.99, "mean_states_per_eV_per_atom_in_ranges_from_the_fermi_level": {"−1.5 to 0 eV": 0.95, "−0.3 to 0 eV": 0.66, "0 to 0.3 eV": 1.22, "0 to 1.5 eV": 1.18}, "shares_at_the_fermi_level_percent": {"Ti 3d": 64, "V 3d": 26, "Al 3p": 4, "the rest": 5}, "states_at_the_fermi_level_per_eV_per_atom_of_its_element": {"Ti 3d": 1.27, "V 3d": 1.04, "Al 3p": 0.17}}, "ground_state": {"method": "r²SCAN", "program": "our DFT code", "energy_above_hull_meV_per_atom": 31, "magnetic_order": "antiferromagnetic"}, "notes_on_the_results": {"notes": ["Within 1.5 eV of the Fermi level the density of states, per eV and atom and averaged over about 0.1 eV, is highest (2.04) at the lower end of that range. Within 1.5 eV of the Fermi level it is lowest (0.56) at −0.20 eV.", "The remaining notes are on the crystal's structure and ground state.", "Another structure of this formula, one built by analogy with a form of Ti₂NbAl, in space group Cmcm, lies 28 meV per atom below the crystal."]}, "run_times": {"this_property": ["Our DFT code, r²SCAN single point with density of states (8 atoms, 8×8×8 k-mesh, 16×16×16 k-mesh for the density of states, spin-polarised): 26 s on 16 vCPUs (Intel Xeon)."]}}